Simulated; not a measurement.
{"formula": "Rb6AuI5", "space_group": "C2/m", "property": "Mössbauer parameters", "of": {"nucleus": "197Au"}, "method": {"name": "r²SCAN+rVV10", "program": "dft", "known_error": "Those of linear gold(I) were 11 to 38% too small, and those of square-planar gold(III) up to 1.9 mm/s off, most of all where the measured one is near zero."}, "notes": ["Spin–orbit coupling is left out, which can move the gradients at and beside Au and I. In our tests it moved some heavy elements' by next to nothing, and Bi's in Bi₂Se₃ by over half.", "Where the asymmetry is near 1, the signs and Vzz's axis say little.", "The line was fitted to shifts from −1.47 to +2.45 mm/s, so one outside that range may be further off.", "The remaining notes are on the crystal's structure and ground state.", "In our tests on compounds of Rh, Ir, Pd, Pt or Au with oxygen or a halogen, the gap in r²SCAN+rVV10 was typically 30 to 50% narrower than HSE06's, which may itself be too wide.", "With spin–orbit coupling a gap in r²SCAN+rVV10 is usually too narrow, so it needn't be nearer the real one than the gap without."], "values": {"sites": {"Au": {"isomer_shift_mm_per_s": null, "quadrupole_splitting_mm_per_s": 0.02, "Vzz_1e21_V_per_m2": 0.164, "asymmetry": 0.84, "Vzz_axis": "at 60° to its shortest bond (to Rb)"}}}, "structure": {"cell": {"a": 8.861, "b": 15.347, "c": 8.861, "beta": 109.5}, "sites": [["Rb", "4i", 0.2417, 0, 0.7534], ["Rb", "8j", 0.2433, 0.1621, 0.2442], ["Au", "2a", 0, 0, 0], ["I", "2d", 0, 0.5, 0.5], ["I", "4g", 0, 0.334, 0], ["I", "4h", 0, 0.1699, 0.5]], "relaxed_in": "r²SCAN+rVV10", "starting_structure": "a calculated one from the Alexandria database"}, "ground_state": {"method": "r²SCAN+rVV10", "program": "dft", "energy_above_hull_meV_per_atom": 23, "magnetic_order": "none"}, "notes_on_the_results": {"notes": ["The parameters are for atoms at rest. Velocities are for the γ ray of 77.3 keV. The splitting has the sign of eQVzz, for the ground level's tabulated quadrupole moment Q of +547 mb (Stone, IAEA, INDC(NDS)-0833, 2021).", "At Au the isomer shift comes out as +8.29 mm/s.", "By Löwdin's projections in the DFT code, Au's d orbitals hold 9.97 electrons, and dxy + dx²−y² − (dxz + dyz)/2 − dz² is 0.00, with z along the axis of Vzz. These counts move charge from anions to cations, so they compare only between sites with like neighbours, and to about 0.03 electron. A positive imbalance makes Vzz more positive, but uneven p orbitals, which aren't counted, often outweigh it.", "The isomer shift is against a source in Pt, from the density at the nucleus by a straight line that is fitted to the measured shifts of 12 sites. It misses those by nearly a fifth of their range, so the shift isn't given as a value."]}, "run_times": {"this_property": ["r²SCAN+rVV10 single point with electric field gradients (12 atoms, 84 k-points): 90 s on 4 vCPUs (Intel Xeon).", "r²SCAN+rVV10 single point (12 atoms, 84 k-points): 25 s on 16 vCPUs (Intel Xeon).", "Together these used 13 vCPU-minutes."]}}